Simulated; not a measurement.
{"formula": "Ba3SnP3", "space_group": "P2_1/c", "property": "self-trapping of a carrier as a small polaron", "of": {"carrier": "hole"}, "method": {"name": "r²SCAN+rVV10 supercell at one k-point, searched from several distortions in PBEsol, with the carrier's self-interaction avoided by taking its energy from an orbital of the distorted, neutral cell and its forces from a run with a twentieth of it", "program": "VASP 6.6.1, with our DFT code for the permittivities", "known_error": "In 34 cases in oxides and halides, of which only three were free holes, it agreed with measurement on whether a carrier traps itself."}, "notes": ["A starting distortion around a single atom was calculated for Sn and P, and for no other element. A lower state may have been missed, since the starting structures covered two of the three sites of P.", "Only a few of the crystal's bonds and sites were distorted, so a trap elsewhere isn't ruled out.", "The values leave out spin–orbit coupling."], "caution": "The crystal's structure or ground state is in some doubt; see the notes after the results.", "values": {"trapping_energy_eV": 0.0}, "structure": {"cell": {"a": 8.819, "b": 12.697, "c": 8.625, "beta": 114.23}, "sites": [["Ba", "4e", 0.0001, 0.1648, 0.0088], ["Ba", "4e", 0.2321, 0.5696, 0.2016], ["Ba", "4e", 0.4396, 0.2053, 0.821], ["Sn", "4e", 0.3354, 0.5062, 0.8616], ["P", "4e", 0.1664, 0.1322, 0.433], ["P", "4e", 0.2574, 0.6972, 0.8749], ["P", "4e", 0.3407, 0.0314, 0.0806]], "relaxed_in": "r²SCAN+rVV10", "starting_structure": "a calculated one from the Materials Project"}, "ground_state": {"method": "r²SCAN+rVV10", "program": "our DFT code", "energy_above_hull_meV_per_atom": 0, "magnetic_order": "none"}, "notes_on_the_results": {"notes": ["The supercell has 56 atoms, and its images lie 9.5 Å apart. In that cell, at one mean-value k-point, away from Γ, VASP relaxed five starting distortions with PBEsol, in which none bound the hole, and then the likeliest of them with r²SCAN+rVV10. In r²SCAN+rVV10, at that k-point, the undistorted cell's highest filled orbital is 64% on P, 24% on Sn and 12% on Ba, counting only what lies within spheres about the atoms.", "No self-trapped hole was found. From the likeliest starting structure it spread too far to count as localised in both functionals, even when the forces that it exerts on the atoms were artificially increased. So the trapping energy is given as 0. A large polaron, wider than the cell, isn't ruled out.", "The remaining notes are on the crystal's structure and ground state.", "At its size, the gap in r²SCAN+rVV10 is typically 20 to 40% too narrow, by our tests, and can be under half the real one."]}, "run_times": {"this_property": ["Our DFT code, r²SCAN single point (28 atoms, 12 k-points): 24 s on 4 vCPUs (AMD EPYC).", "Our DFT code, r²SCAN single point (28 atoms, 48 k-points): 22 s on 16 vCPUs (AMD EPYC).", "Our DFT code, r²SCAN single point with band energies, 3 runs (28 atoms, 12 k-points): from 11 s (bands at 10 k-points) to 31 s (bands at 49 k-points) on 16 vCPUs (AMD EPYC), summing to 57 s.", "Our DFT code, r²SCAN DFPT Γ-point phonons, permittivity and Born charges with their ground state (28 atoms, 32 k-points, further k-points of its own for the field's response): 6.4 min on 16 vCPUs (AMD EPYC)."]}}